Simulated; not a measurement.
{"fragment": "CHCHCCHO", "formula": "C4H3O", "face": "Ru(10-15)", "about": "Part of a network of reactions for the thermal atomic layer deposition of Ru on itself. The slab was cut from the crystal at rev-vdW-DF2's lattice (a = 2.711, c = 4.276 Å), and is 7.2 Å thick, with its lowest 50% of atoms held. It has narrow (0001) terraces, between steps of both close-packed sorts. In rev-vdW-DF2's tests of this slab with Cl, CO and an adatom, a finer k-mesh than the energies' moved an energy of adsorption by up to 0.01 eV (0.6%), a wider cell (where the site was the same) by 0.01 eV (0.6%), and more held layers by 0.13 eV (7.0%), where the percentages are of those energies' mean size.", "method": "Plane-wave PAW DFT. rev-vdW-DF2 made the structures and vibrations, from starts that learned potentials proposed, and r²SCAN+rVV10, optB88-vdW and RPBE are single points on those structures. optB88-vdW is close kin to rev-vdW-DF2, so their agreement shows little, and RPBE has no dispersion, so it binds large fragments too weakly. A star marks what is adsorbed. Each fragment is alone in its cell on a clean face, where a film that grows is crowded and rough. Energies are electronic, with no zero-point energy unless they say so. The slab is Ru80, with its lowest 40 atoms held, in a cell of 1.35 nm² by 22.5 Å, with a dipole correction. Its k-mesh is 2×2 shifted for structures and 3×3 for energies, which are extrapolated from a Gaussian smearing of 0.2 eV. Each energy had a search for lower electronic states. rev-vdW-DF2's also tested for a magnet, and the other methods have spin only where it found one. Free molecules and solids were relaxed in rev-vdW-DF2 too, in cells and meshes of their own, and each method has one cutoff for them and the slab. Atoms count as bonded within 1.22 times the sum of their covalent radii plus 0.1 Å, and hollows of different stacking aren't told apart. Wavenumbers are with the slab held still, so by the reduced mass the stretch of a bond to one of its atoms is too low, by up to about half where that atom is much the lighter.", "search": "The learned potential PET-MAD relaxed 112 starts, which were made by docking it at random sites. It then tried 96 changes to the lowest. Another learned potential relaxed 144 more starts. DFT relaxed 4 of the proposed structures.", "known_errors": ["Against 9 binding energies of H, O and small molecules on Ru, Rh and Ir, derived from measurements, the mean absolute error was 0.33 eV (29% of the mean size) in rev-vdW-DF2, 0.49 (43%) in r²SCAN+rVV10, 0.33 (29%) in optB88-vdW and 0.29 (25%) in RPBE. In rev-vdW-DF2, all of them were too strong. RPBE's error is mostly that of NH₃ and two alkanes, which it binds too weakly or not at all. In rev-vdW-DF2, 7 differences between them of over 0.2 eV (0.61 on average) were 25% off, and 100% had the right sign. So rev-vdW-DF2 missed our pass mark (0.2 eV and 25%, with differences under 50% off and 85% right in sign). Trends between faces are barely tested. No measured case had a halogen, a precursor or a large ligand, or was on Mo or a compound.", "A random 75 early fragments were searched again, about three times as hard and from another seed. In rev-vdW-DF2 that found a state over 0.1 eV lower (3% of a mean formation energy) in 6 of them, by at most 0.8 eV. The larger ones among them had had about 50 to 65 starts on PET-MAD, where later ones have 112."], "first_starts_that_became_something_else_on_PET-MAD": {"CHCCCHO* + H*": 2, "cyclo[C(CHO)CHCH]*": 2, "cyclo[CCH(O)CHCH]*": 1, "CHCHCCO* + H*": 1}, "formation_energy_eV": {"reaction": "4 CH4(g) + H2O(g) → CHCHCCHO* + 7.5 H2(g)", "rev-vdW-DF2": 3.12, "r²SCAN+rVV10": 3.44, "optB88-vdW": 3.2, "RPBE": 5.14, "range": "2.02 eV, 54% of their mean size (0.32 eV without RPBE)", "signs": "agree"}, "in_rev-vdW-DF2": {"bonded": "C to 2 Ru (×2); C to 1 Ru; O to 2 Ru", "bonds_to_the_slab_Å": {"C1–Ru(s)": [2.1, 2.13], "C5–Ru(s)": [2.07, 2.12], "C6–Ru(s)": [2.4], "O8–Ru(s)": [2.08, 2.26]}, "own_bonds_Å": {"C1–H2": 1.1, "C1–C3": 1.43, "C3–H4": 1.1, "C3–C5": 1.45, "C5–C6": 1.43, "C6–H7": 1.1, "C6–O8": 1.35}, "bader_charge_e": -1.13, "bader_charges_e": {"C1": -0.32, "H2": 0.04, "C3": -0.09, "H4": 0.03, "C5": -0.28, "C6": 0.47, "H7": 0.06, "O8": -1.03}, "work_function_eV": {"clean": 4.87, "with_it": 4.59}, "d_band_centre_of_the_bonded_atoms_when_clean_eV": -1.42, "largest_move_of_a_slab_atom_Å": 0.11, "wavenumbers_cm-1": "138 199 217 273 326 374 428 484 515 532 626 726 796 858 1006 1072 1157 1185 1203 1328 1364 2963 2977 2989", "poses_and_their_eV_above_it_on_the_structures_mesh": [["C to 2 Ru (×2); C to 1 Ru; O to 2 Ru", 0.0], ["C to 3 Ru (×2); C to 1 Ru; C to 2 Ru; O to 2 Ru", 0.32], ["C to 2 Ru (×2); O to 1 Ru", 0.36], ["C to 2 Ru (×3); O to 1 Ru", 0.41]], "structure_Å": "C1 0.00 0.00 0.66; H2 -0.15 -0.83 1.36; C3 0.15 1.30 1.24; H4 0.38 1.36 2.32; C5 -0.24 2.52 0.58; C6 0.05 3.76 1.22; H7 0.35 3.78 2.28; O8 -0.37 4.96 0.76; Ru(s) -0.33 -0.24 -1.40; Ru(s) 1.97 0.03 -0.14; Ru(s) -0.62 2.47 -1.46; Ru(s) 1.76 2.73 -0.12; Ru(s) -0.91 5.16 -1.42; Ru(s) 1.45 5.43 -0.15"}, "run_times": ["a search for a fragment's poses with the learned potential PET-MAD (88 atoms): 1,139 s on 16 vCPUs (Intel Xeon).", "relaxations with a learned potential, and not DFT (88 atoms): 19 s on one shared H100.", "rev-vdW-DF2 relaxation of a slab, 5 runs (80 to 88 atoms): 45 to 215 s each on 16 vCPUs (AMD EPYC).", "rev-vdW-DF2 single point on a slab, with a search for lower electronic states, 3 runs (80 to 88 atoms): 29 to 792 s each on 16 vCPUs (AMD EPYC, Intel Xeon).", "r²SCAN+rVV10 single point on a slab, with a search for lower electronic states, 2 runs (80 to 88 atoms): 156 to 724 s each on 16 vCPUs (AMD EPYC, Intel Xeon).", "optB88-vdW single point on a slab, with a search for lower electronic states, 2 runs (80 to 88 atoms): 54 to 63 s each on 16 vCPUs (AMD EPYC).", "RPBE single point on a slab, with a search for lower electronic states, 2 runs (80 to 88 atoms): 37 to 193 s each on 16 vCPUs (AMD EPYC, Intel Xeon).", "rev-vdW-DF2 force constants of an adsorbate by finite differences in the DFT code, 2 runs (88 atoms): 1,047 to 1,249 s each on 16 vCPUs (Intel Xeon)."]}